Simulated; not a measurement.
{"formula": "SmCo2Ge2", "space_group": "I4/mmm", "property": "relaxed structure and formation energy", "method": {"name": "r²SCAN", "program": "our DFT code", "known_error": "On magnetic metals in our tests, it missed measured formation enthalpies by 0.08 eV per atom and volumes by 2% on average. Its competing phases and elements may have used one too. Put on one zero, their energies agreed within 0.13 meV per atom in nine of ten, but about one magnetic run in fifty ended in another state."}, "notes": ["A learned potential took the relaxation's first steps, and DFT finished it. No distortion of lower symmetry was looked for, except any that an order of spins or orbitals brings, so the crystal may be unstable against one.", "The hull is built from a list of measured and predicted phases of these elements, in the same method. Most of those were relaxed by a learned potential and then loosely by DFT, which in a few left the potential's cell as it was.", "The states at the Fermi level are averaged over about 0.1 eV.", "Sm is calculated as trivalent, with its 4f electrons held in the core, so their moment and levels are left out. Its PAW file is pslibrary's, regenerated with an added f projector that was set by agreement with VASP.", "Holding 4f in the core leaves false steps in formation energy from one lanthanide to the next. The energy above the hull mostly cancels these steps. r²SCAN puts the magnetic metals Cr, Fe and Co too low in energy beside many of their compounds, so one that has been made can seem unstable, most of all where that element is among its competing phases. In our tests, the formation energies of CoSb, Co₂P, Zr₂Co, HfCo₂, FeGe, FeSi and Cr₃Si lay about 0.1 to 0.2 eV per atom above measured ones, but those of Pt's alloys with Cr or Fe (CrPt₃, FePt, FePt₃ and Fe₃Pt) lay about as far below. A frozen 4f shell overstates the lanthanides' contraction. In our r²SCAN tests against measured cells, insulators' volumes were typically 2% too large with Pr or Nd and 1 to 2% too small with Dy to Tm, against 0.5% too large with Y, La or Lu.", "r²SCAN can give a metal moments that are too large, or that the real one lacks, and can choose the wrong order."], "caution": "Some of these results are doubtful; see the notes after them.", "values": {"formation_energy_eV_per_atom": -0.563, "energy_above_hull_meV_per_atom": 0, "band_gap_eV": 0.0, "states_at_fermi_level_per_eV_per_atom": 0.52, "unenhanced_sommerfeld_coefficient_mJ_per_K2_per_mol_of_atoms": 1.23, "density_g_per_cm3": 8.44, "volume_Å3_per_atom": 16.26, "magnetic_order_without_4f_moments": "antiferromagnetic", "kind_of_order_is_decided_in_this_method": true, "net_moment_without_4f_moments_μB_per_formula_unit": 0.0, "dimensions_of_bonding": 3, "is_polar": false, "nearest_neighbours_Å": {"Co–Ge": 2.34, "Sm–Ge": 3.15}, "neighbours": {"Sm": "8 Ge at 3.15 Å and 8 Co at 3.20 Å [2 more Ge at 3.64 Å]", "Co": "4 Ge at 2.34 Å, 4 Co at 2.87 Å and 4 Sm at 3.20 Å", "Ge": "4 Co at 2.34 Å, 1 Ge at 2.63 Å and 4 Sm at 3.15 Å [1 more Sm at 3.64 Å]"}, "lowest_mixture_of_other_formulas": [{"formula": "SmCoGe2", "space_group": "Cmcm", "share_of_atoms": 0.8, "formation_energy_eV_per_atom": -0.644, "structure_is_from": "the Materials Project"}, {"formula": "Co", "share_of_atoms": 0.2}], "energy_above_that_mixture_meV_per_atom": -47}, "structure": {"cell": {"a": 4.052, "c": 9.904}, "sites": [["Sm", "2a", 0, 0, 0], ["Co", "4d", 0, 0.5, 0.25], ["Ge", "4e", 0, 0, 0.3674]], "relaxed_in": "r²SCAN", "before_relaxation": {"source": "a calculated one from the Materials Project", "space_group": "I4/mmm", "cell": {"a": 3.962, "c": 10.168}, "sites": [["Sm", "2a", 0, 0, 0], ["Co", "4d", 0, 0.5, 0.25], ["Ge", "4e", 0, 0, 0.3691]]}}, "measured": ["The measured magnetic order of its Sm atoms is antiferromagnetic, down to 1.8 K, by magnetisation and specific heat, on a single crystal (Kong et al., arXiv:1311.3321, 2013). The calculation holds the 4f electrons of Sm in the core, and so leaves out their moments.", "A real order can be non-collinear, or repeat over a longer distance than any of the few arrangements that are calculated."], "notes_on_the_results": {"notes": ["The formation energy is relative to rhombohedral Sm, ferromagnetic fcc Co (lower in r²SCAN than its usual form) and diamond Ge.", "Learned potentials relaxed some other structures of this formula and put them higher, and DFT didn't calculate them. The nearest is in space group P4/nmm, and is estimated to lie about 75 meV per atom higher.", "The relaxed crystal is itself among the listed phases, one from the Materials Project, and the Materials Project or the COD lists a sample in its space group.", "In its magnetic order, a distortion strains the crystal by up to 1.1%, which is averaged out in the structure that is given."]}, "run_times": {"relaxation_and_ground_state": ["The learned potential PET-OMat, first guess at the structure, which DFT may not use (5 atoms): 9 s on 4 vCPUs (AMD EPYC).", "Our DFT code, r²SCAN single point, 18 runs: from 5 s (5 atoms, 576 k-points, light settings) to 26 s (10 atoms, 288 k-points, spin-polarised, light settings) on 4 vCPUs (AMD EPYC), summing to 4.4 min.", "Our DFT code, r²SCAN single point, 8 runs (spin-polarised): from 11 s (10 atoms, 288 k-points, light settings) to 80 s (10 atoms, 800 k-points) on 16 vCPUs (AMD EPYC), summing to 4.6 min.", "Our DFT code, r²SCAN relaxation, 2 runs (5 atoms, 512 k-points): 10 s (5 steps) and 15 s (spin-polarised, 4 steps) on 4 vCPUs (AMD EPYC).", "Our DFT code, r²SCAN relaxation, 5 runs (spin-polarised): from 18 s (10 atoms, 256 k-points, 6 steps) to 44 s (20 atoms, 147 k-points, 7 steps) on 16 vCPUs (AMD EPYC), summing to 2.3 min.", "Our DFT code, r²SCAN single point with band energies (10 atoms, 800 k-points, bands at 252 k-points, spin-polarised): 30 s on 16 vCPUs (AMD EPYC).", "Together these used 2.3 vCPU-hours."]}}